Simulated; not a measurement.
{"formula": "Zr4CoRh3", "space_group": "Pm", "property": "magnetic moments under pressure", "method": {"name": "r²SCAN, from cells of slightly less and more volume with the shape and atoms relaxed, at 0 K", "program": "dft", "known_error": "In our tests of r²SCAN on three strongly magnetic metals, the net moment's fall with pressure was within 12% of the measured one in two of them, but three times too small in YFe₂, and in 29 crystals whose d ln m/d ln V was 1 or more, another meta-GGA found no magnetic order in half, and typically differed by a factor of two in the rest."}, "notes": ["The remaining notes are on the crystal's structure and ground state.", "r²SCAN puts the magnetic metals Cr, Fe and Co too low in energy beside many of their compounds, so one that has been made can seem unstable, most of all where that element is among its competing phases.", "r²SCAN can give a metal moments that are too large, or that the real one lacks, and can choose the wrong order."], "structure": {"cell": {"a": 5.236, "b": 4.42, "c": 6.104, "beta": 90.94}, "sites": [["Zr", "1a", 0, 0, 0], ["Zr", "1a", 0.2324, 0, 0.5081], ["Zr", "1b", 0.5135, 0.5, 0.1462], ["Zr", "1b", 0.7228, 0.5, 0.6573], ["Co", "1a", 0.5367, 0, 0.8732], ["Rh", "1a", 0.7, 0, 0.3775], ["Rh", "1b", 0.0395, 0.5, 0.281], ["Rh", "1b", 0.2053, 0.5, 0.7839]], "relaxed_in": "r²SCAN", "starting_structure": "a calculated one from the Open Quantum Materials Database"}, "values": {"log_moment_slope_with_log_volume": 6.5, "hydrostatic_bulk_modulus_GPa": 151}, "ground_state": {"method": "r²SCAN", "program": "dft", "energy_above_hull_meV_per_atom": 42, "magnetic_order": "antiferromagnetic"}, "notes_on_the_results": {"notes": ["With 2% less and more volume (steps of 0.02 in ln V), and the shape and atoms relaxed, in the same magnetic order, the pressure changes by +3.15 and −2.91 GPa, which is a bulk modulus of 151 GPa. Each 1% of volume changes a by 0.17%, b by 0.26% and c by 0.57%, and the angles too.", "The integral of the spin density's size, which is 0.20 μB per atom, changes by −13.53% when squeezed and by +12.46% when stretched, so d ln m/d ln V is 6.50."]}, "run_times": {"this_property": ["r²SCAN relaxation in a fixed cell, 9 runs (16 atoms, 320 k-points, spin-polarised): from 71 s (2 steps) to 2.5 min (4 steps) on 16 vCPUs (AMD EPYC), summing to 18 min."]}}